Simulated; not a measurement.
{"formula": "C6ON4", "space_group": "P2_1/c", "property": "band gap", "method": {"name": "HSE06, without phonons or spin–orbit coupling, but for the values that name the coupling", "program": "dft", "known_error": "In our tests on crystals of molecules or rare-gas atoms, HSE06's gap was 2 to 4.6 eV narrower than our G₀W₀'s and 3.8 narrower than one measured band gap, though 0.3 above one edge of absorption."}, "values": {"band_gap_eV": 5.8, "gap_type": "direct", "valence_top_at": "Γ", "conduction_bottom_at": "Γ", "least_direct_gap_eV": 5.8, "band_gap_with_spin_orbit_eV": 5.8}, "structure": {"cell": {"a": 9.422, "b": 5.87, "c": 12.031, "beta": 112.84}, "sites": [["C", "4e", 0.0851, 0.1856, 0.3613], ["C", "4e", 0.2237, 0.0518, 0.393], ["C", "4e", 0.2314, 0.6588, 0.957], ["C", "4e", 0.2394, 0.2041, 0.2018], ["C", "4e", 0.3049, 0.0603, 0.3066], ["C", "4e", 0.3838, 0.643, 0.7948], ["O", "4e", 0.3642, 0.1726, 0.4205], ["N", "4e", 0.0264, 0.7086, 0.673], ["N", "4e", 0.1817, 0.1775, 0.6204], ["N", "4e", 0.2422, 0.6676, 0.5042], ["N", "4e", 0.4447, 0.69, 0.2894]], "relaxed_in": "r²SCAN+rVV10", "starting_structure": "a measured one from the Crystallography Open Database"}, "ground_state": {"method": "r²SCAN+rVV10", "program": "dft", "energy_above_hull_meV_per_atom": 761, "band_gap_eV": 4.74, "magnetic_order": "none"}, "notes_on_the_results": {"notes": ["Spin–orbit coupling doesn't change the gap in r²SCAN on this structure, and so is taken not to change HSE06's.", "The remaining notes are on the crystal's structure and ground state.", "Its volume ends 6% smaller than in the measured structure from which it began. The calculation leaves out thermal and zero-point expansion."]}, "run_times": {"this_property": ["HSE06 single point with band energies (44 atoms, 12 k-points, bands at 6 k-points): 18 s on 16 vCPUs (AMD EPYC).", "r²SCAN single point, 2 runs (44 atoms): 40 s (72 k-points) and 59 s (18 k-points) on 4 vCPUs.", "r²SCAN single point with band energies, 2 runs (44 atoms, 18 k-points): 11 s (bands at 5 k-points) and 37 s (bands at 55 k-points) on 4 vCPUs.", "r²SCAN+SOC single point with band energies (44 atoms, 18 k-points, with a search for the band edges over many further k-points): 18 s on 16 vCPUs (AMD EPYC).", "Together these used 19 vCPU-minutes.", "Of these, the runs added for a study of the band edges with spin–orbit coupling (methods run: r²SCAN, r²SCAN+SOC) used 15 vCPU-minutes.", "A calculation may also rest on runs that weren't added for it."]}}